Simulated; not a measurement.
{"material": "amorphous Hf₅₄Al₂₇Si₁₉ oxide", "family": "amorphous high-κ oxides", "design": {"base": "Hf", "second": "Al", "second_percent": 27, "third": "Si", "third_percent": 19, "fourth": null, "fourth_percent": 0, "nitrogen": 0}, "nominal_atomic_percent": {"Al": 9.42, "Hf": 18.85, "O": 65.1, "Si": 6.63}, "method": "One cell of this glass, which learned potentials quenched from the melt and DFT then relaxed. One cell's values scatter about the glass's. Springs kept the hot anions from pairing. So fast a quench leaves more disorder than a real glass has, and the composition may really crystallise or unmix. VASP then calculated the cells in r²SCAN+rVV10 at one k-point, without spin. A cell counts as relaxed if no force is over 0.15 eV/Å. A learned potential proposes how the ions follow a strain or a field, and directions in which it slides are pinned. That can leave one cell's modulus a fifth too high. The moduli are Voigt's averages, an upper bound. Neighbours are counted within 1.32 times the cation's usual distance to its three nearest anions, and their means are over the cations. The mean bond length averages each kind of bond's median. The formation energy is from the elements' crystals and molecules, whose runs had their own cutoff and k-meshes, with no correction. The electrons' responses are plain r²SCAN's. The spectrum is of independent electrons on a finer mesh, with the empty bands raised by HSE06's shift. Tauc's line is fitted where α is 30,000 to 200,000 per cm, and no gap is given where it ends well below the cells' lowest transitions. The index is at 633 nm, from ε∞ in a finite field, with that spectrum's dispersion.", "check_against_measurements": {"summary": "Against measurements on dense films and bulk glasses of oxides and oxynitrides, this method's mean error, and its root-mean-square error in a change, were: density 1% low and 5% (45 cases); Young's modulus 18% low and 21% (29 cases); index 1% high and 3% (34 cases); dielectric constant κ 3% low and 37% (76 cases); Tauc gap 13% low and 23% (31 cases, and 1 with no value). Over amorphous materials of all sorts, they were 1% high and 2% for 50 bond lengths, and 1% high and 13% for 53 coordination numbers. No formation energy or thermal conductivity was compared.", "properties": {"density": {"bar": "met", "least_change_taken_as_resolved": "12%"}, "Young's modulus": {"bar": "missed, with an error in a change of 21% (23% among films), against a bar of 11% and 64% for predicting no change", "least_change_taken_as_resolved": "26%"}, "refractive index": {"bar": "missed, with an error in a change of 4.1% among films, against a bar of 3.5% and 19% for predicting no change", "least_change_taken_as_resolved": "7%"}, "dielectric constant κ": {"bar": "missed, with an error in a change of 37% (45% among films), against a bar of 15% and 90% for predicting no change", "least_change_taken_as_resolved": "57%"}, "Tauc gap": {"bar": "missed, with an error in a change of 23%, against a bar of 9% and 39% for predicting no change", "least_change_taken_as_resolved": "26%"}, "mean bond length": {"bar": "missed, with an error in a change of 2.7% among films, against a bar of 2% and 22% for predicting no change", "least_change_taken_as_resolved": "4%"}, "mean coordination number": {"bar": "missed, with an error in a change of 13% (15% among films), against a bar of 10% and 69% for predicting no change", "least_change_taken_as_resolved": "17%"}}}, "atoms_in_the_cell": {"Al": 10, "Hf": 19, "O": 67, "Si": 7}, "density_g_per_cm3": 6.611, "youngs_modulus_gpa": 144.428, "mean_coordination": 5.306, "mean_bond_length_angstrom": 1.959, "formation_energy_ev_per_atom": -3.442, "static_dielectric_constant": 12.548, "refractive_index": 1.888, "tauc_gap_ev": 5.674, "bulk_modulus_gpa": 105.752, "shear_modulus_gpa": 56.755, "electronic_dielectric_constant": 3.483, "hse06_gap_between_levels_at_gamma_ev": 5.494, "failures": [], "structure_from_the_learned_potential": {"cubic_cell_side_angstrom": 10.741, "positions_angstrom": {"Al": [[5.497, 0.203, 8.902], [0.842, 2.476, 10.001], [9.496, 0.184, 10.579], [8.437, 8.557, 8.395], [5.389, 7.924, 8.571], [3.633, 6.702, 0.089], [4.341, 9.652, 6.255], [3.257, 7.051, 6.402], [10.649, 7.169, 3.811], [1.091, 8.871, 6.067]], "Hf": [[7.006, 5.596, 0.609], [2.153, 5.089, 8.289], [5.17, 3.613, 2.405], [4.349, 3.44, 9.96], [7.85, 5.233, 4.961], [0.152, 1.478, 4.819], [10.495, 0.253, 7.609], [9.498, 9.819, 2.793], [8.222, 2.52, 2.735], [4.77, 4.836, 5.906], [9.507, 5.118, 8.605], [0.831, 7.805, 9.265], [3.068, 2.148, 7.345], [2.084, 8.662, 1.795], [6.604, 8.827, 0.617], [7.628, 2.433, 6.502], [4.802, 0.555, 1.696], [0.365, 5.121, 5.593], [5.152, 7.829, 3.517]], "O": [[4.832, 6.806, 7.322], [2.27, 7.123, 7.969], [8.493, 3.086, 8.327], [8.384, 1.575, 10.62], [3.025, 6.637, 1.773], [6.935, 1.142, 8.309], [0.057, 7.981, 0.512], [6.13, 7.124, 1.899], [6.302, 3.094, 9.903], [9.632, 5.687, 4.17], [3.292, 5.246, 9.969], [7.048, 7.128, 4.766], [8.098, 7.447, 0.339], [0.599, 8.787, 3.164], [9.48, 5.597, 1.029], [6.889, 8.672, 9.165], [5.797, 4.532, 4.156], [9.1, 5.257, 6.568], [10.357, 3.727, 10.235], [4.836, 9.555, 7.943], [0.074, 1.038, 9.452], [5.79, 9.622, 2.306], [6.209, 1.474, 5.466], [1.333, 1.031, 3.297], [9.362, 0.985, 3.478], [9.311, 7.653, 2.624], [4.312, 1.491, 3.472], [8.415, 9.911, 1.068], [3.486, 8.763, 3.121], [0.821, 9.269, 7.8], [0.567, 3.379, 4.815], [2.218, 3.018, 9.086], [7.957, 8.788, 6.744], [9.901, 3.221, 2.024], [4.261, 6.61, 4.873], [6.635, 4.291, 6.515], [8.229, 3.206, 4.629], [0.213, 10.272, 5.553], [3.853, 0.563, 6.001], [9.28, 9.966, 9.046], [5.694, 9.153, 5.201], [3.337, 4.287, 2.936], [0.347, 7.383, 5.548], [9.599, 7.265, 8.577], [1.257, 1.478, 6.876], [0.464, 4.337, 7.475], [2.879, 8.729, 5.948], [4.209, 2.352, 0.888], [1.213, 4.83, 1.369], [2.693, 10.627, 1.383], [2.527, 5.382, 6.211], [5.133, 7.433, 10.276], [0.05, 0.001, 1.216], [1.463, 2.195, 0.835], [3.948, 2.944, 5.585], [5.125, 4.816, 0.752], [4.038, 3.99, 7.82], [2.49, 8.101, 10.55], [7.784, 5.325, 9.589], [6.414, 1.814, 2.205], [5.563, 10.531, 10.625], [9.303, 1.336, 6.349], [1.338, 6.05, 3.642], [4.237, 1.437, 8.772], [0.635, 5.845, 9.468], [7.288, 4.268, 2.071], [8.175, 9.444, 4.208]], "Si": [[10.485, 4.299, 1.023], [9.504, 7.221, 1.081], [2.246, 5.351, 2.501], [7.321, 8.669, 5.306], [7.579, 2.26, 9.41], [1.385, 0.89, 1.708], [4.681, 1.592, 5.007]]}}, "structure_relaxed_by_dft": {"cubic_cell_side_angstrom": 10.738, "positions_angstrom": {"Al": [[5.497, 0.204, 8.898], [0.847, 2.471, 9.99], [9.503, 0.174, 10.581], [8.429, 8.552, 8.39], [5.375, 7.923, 8.572], [3.624, 6.705, 0.092], [4.33, 9.656, 6.248], [3.244, 7.053, 6.402], [10.64, 7.164, 3.81], [1.083, 8.87, 6.057]], "Hf": [[7.022, 5.581, 0.628], [2.148, 5.084, 8.293], [5.175, 3.608, 2.413], [4.352, 3.441, 9.96], [7.837, 5.219, 4.934], [0.157, 1.481, 4.83], [10.479, 0.25, 7.604], [9.503, 9.817, 2.791], [8.23, 2.5, 2.719], [4.767, 4.851, 5.925], [9.501, 5.115, 8.598], [0.826, 7.806, 9.258], [3.068, 2.151, 7.342], [2.082, 8.667, 1.803], [6.598, 8.813, 0.614], [7.635, 2.447, 6.496], [4.813, 0.555, 1.686], [0.358, 5.119, 5.599], [5.146, 7.821, 3.51]], "O": [[4.826, 6.801, 7.325], [2.274, 7.123, 7.976], [8.5, 3.081, 8.33], [8.396, 1.578, 10.636], [3.043, 6.642, 1.783], [6.947, 1.128, 8.319], [0.056, 7.987, 0.51], [6.141, 7.108, 1.899], [6.309, 3.091, 9.903], [9.622, 5.689, 4.167], [3.29, 5.243, 9.98], [7.039, 7.127, 4.762], [8.092, 7.441, 0.327], [0.596, 8.78, 3.17], [9.484, 5.599, 1.027], [6.881, 8.668, 9.16], [5.79, 4.539, 4.16], [9.09, 5.222, 6.557], [10.37, 3.73, 10.224], [4.832, 9.557, 7.938], [0.071, 1.035, 9.447], [5.77, 9.602, 2.301], [6.198, 1.488, 5.486], [1.335, 1.021, 3.3], [9.366, 0.984, 3.477], [9.305, 7.649, 2.62], [4.326, 1.522, 3.462], [8.417, 9.904, 1.067], [3.474, 8.764, 3.139], [0.805, 9.262, 7.785], [0.572, 3.383, 4.808], [2.224, 3.016, 9.081], [7.972, 8.792, 6.731], [9.904, 3.23, 2.022], [4.249, 6.619, 4.879], [6.636, 4.294, 6.509], [8.221, 3.195, 4.617], [0.199, 10.266, 5.541], [3.839, 0.567, 5.99], [9.278, 9.953, 9.053], [5.683, 9.151, 5.203], [3.341, 4.283, 2.939], [0.344, 7.374, 5.551], [9.589, 7.258, 8.568], [1.254, 1.471, 6.875], [0.462, 4.326, 7.479], [2.869, 8.732, 5.957], [4.21, 2.347, 0.884], [1.227, 4.843, 1.36], [2.704, 10.629, 1.391], [2.516, 5.384, 6.215], [5.122, 7.441, 10.279], [0.06, 10.737, 1.214], [1.465, 2.199, 0.83], [3.947, 2.956, 5.591], [5.144, 4.803, 0.752], [4.027, 3.999, 7.817], [2.484, 8.099, 10.558], [7.79, 5.312, 9.596], [6.418, 1.807, 2.192], [5.562, 10.527, 10.62], [9.308, 1.348, 6.342], [1.334, 6.049, 3.639], [4.253, 1.446, 8.76], [0.633, 5.852, 9.472], [7.295, 4.269, 2.113], [8.151, 9.442, 4.186]], "Si": [[10.497, 4.304, 1.017], [9.497, 7.225, 1.074], [2.255, 5.354, 2.505], [7.311, 8.671, 5.299], [7.588, 2.252, 9.414], [1.394, 0.894, 1.708], [4.673, 1.604, 5.009]]}}, "run_times": ["melt and quench on the learned potential PET-MAD-S 1.6 (with VASP's single points, to correct its pressure), 6 runs (98 to 103 atoms): 4,971 to 8,183 s each on 4 vCPUs (AMD EPYC, Intel Xeon).", "r²SCAN+rVV10 relaxation in VASP, 6 runs (98 to 103 atoms): 205 to 461 s each on 16 vCPUs (AMD EPYC, Intel Xeon).", "r²SCAN response to a field in VASP, 4 runs (98 to 103 atoms): 677 to 2,531 s each on 16 vCPUs (AMD EPYC, Intel Xeon).", "r²SCAN+rVV10 force constants in VASP, 4 runs (98 to 103 atoms): 644 to 779 s each on 16 vCPUs (AMD EPYC).", "r²SCAN+rVV10 elastic constants in VASP, 6 runs (98 to 103 atoms): 843 to 1,325 s each on 16 vCPUs (AMD EPYC, Intel Xeon).", "HSE06 levels in VASP, 4 runs (98 to 103 atoms): 119 to 224 s each on 16 vCPUs (AMD EPYC, Intel Xeon).", "r²SCAN optical spectrum in VASP, 4 runs (98 to 103 atoms): 490 to 801 s each on 16 vCPUs (AMD EPYC, Intel Xeon).", "r²SCAN response to a field in VASP (again, by damped steps, as the Born charges had missed their sum rule) (100 atoms): 1,581 s on 16 vCPUs (Intel Xeon)."]}